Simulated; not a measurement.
{"formula": "Mg2GeSe4", "space_group": "Pnma", "property": "point defect", "of": {"defect": "interstitial Se"}, "method": {"name": "HSE06 supercell at one k-point, with the atoms held where r²SCAN left them after a search in PBEsol, and corrected for its size", "program": "VASP 6.6.1, with our DFT code for the band gap and the permittivities, and pydefect 0.10.1 for the correction", "known_error": "This sort of defect wasn't checked systematically, but donors' levels deeper than 0.1 eV were 0.3 eV from measured ones on average, and anion vacancies' 0.5 eV."}, "notes": ["Charges from +4 to −2 were calculated, in a supercell of 56 atoms whose images lie 10.1 Å apart. There, at one mean-value k-point, away from Γ, VASP relaxed 24 defect structures with PBEsol, and then, with r²SCAN, the best at each charge that the defect held. A relaxation stops, often at its first step in the second functional, once it is predicted to gain under 4 meV more in the first or 8 meV in the second, and that gain is counted. One that runs out of steps may have up to 50 meV left. The size correction (after Kumagai and Oba) uses a static permittivity of 9.8 to 11.5 by axis.", "Only its likeliest places were calculated, so a lower one may have been missed. Only the nearest neighbours are listed, so longer bonds may be left out.", "The remaining notes are on the crystal's structure and ground state.", "The gap in r²SCAN is typically 20 to 30% too narrow, by our tests."], "caution": "Some of these results are doubtful; see the notes after them.", "structure": {"cell": {"a": 13.503, "b": 7.856, "c": 6.341}, "sites": [["Mg", "4a", 0, 0, 0], ["Mg", "4c", 0.2312, 0.25, 0.4968], ["Ge", "4c", 0.4116, 0.25, 0.9108], ["Se", "4c", 0.0709, 0.25, 0.748], ["Se", "4c", 0.4073, 0.25, 0.2787], ["Se", "8d", 0.168, 0.5157, 0.2458]], "relaxed_in": "r²SCAN", "starting_structure": "a calculated one from the Materials Project"}, "values": {"host_band_gap_eV": 2.43, "stable_charges": [2, 0, -2], "further_charges_may_be_stable": true, "transition_levels": [{"charges": "+2/0", "above_valence_band_eV": 0.5, "below_conduction_band_eV": 1.92}, {"charges": "0/-2", "above_valence_band_eV": 2.41, "below_conduction_band_eV": 0.02}]}, "ground_state": {"method": "r²SCAN", "program": "our DFT code", "energy_above_hull_meV_per_atom": 0, "magnetic_order": "none"}, "notes_on_the_results": {"notes": ["VASP then ran HSE06 on seven of the defect's structures and on the perfect cell, with the atoms held. Those are the states that were stable in r²SCAN or might become so, and the hybrid hasn't tested any other charge. The valence-band top is the perfect cell's highest level, moved by r²SCAN's step from its k-point to the true top, and the gap of 2.4 eV is HSE06's by our DFT code.", "As the Fermi level rises through the gap, the defect's charge goes from +2 to 0, then −2. (+2/0) lies 0.50 eV above the valence-band top and 1.92 eV below the conduction-band bottom. It takes more than one electron at once, but there the charge +1 lies 0.05 eV higher, so near that a negative U isn't shown. (0/−2) lies 2.41 eV above the valence-band top and 0.02 eV below the conduction-band bottom. It takes more than one electron at once, but there the charge −1 lies 0.05 eV higher, so near that a negative U isn't shown.", "Counting from the valence-band top, the study from r²SCAN's energies, in the same gap, has (+2/+1) at 0.48 eV; (+1/0) at 0.57 eV; (0/−2) at 2.35 eV.", "At a charge of −2, it has 1 Ge at 2.43 Å, 1 Mg at 2.72 Å and 3 Se at 2.78 Å. At a charge of 0, it has 1 Se at 2.30 Å and 2 Mg at 2.58 to 2.65 Å, and one Se atom has moved 1.2 Å away from it. At a charge of +2, it has 3 Se at 2.45 to 2.65 Å and 1 Mg at 2.70 Å, and 3 Se atoms have moved 0.6 to 0.7 Å off their sites.", "That near the conduction-band bottom, and at so high a charge, (0/−2) may not lie in the gap at all, given the error of the correction for the cell's size.", "HSE06 often makes so wide a gap too narrow, by a few tenths of an eV or, in the widest, by over 2 eV, so levels may lie further from one edge or both than is given, and one just inside the true gap may be missed.", "The remaining notes are on the crystal's structure and ground state.", "Learned potentials relaxed some other structures of this formula and put them higher, and DFT didn't calculate them, so one may still be lower."]}, "run_times": {"this_property": ["Our DFT code, r²SCAN single point (28 atoms, 18 k-points): 24 s on 4 vCPUs (AMD EPYC).", "Our DFT code, HSE06 single point with band energies (28 atoms, 18 k-points, bands at 1 k-point): 2.7 min on 32 vCPUs (AMD EPYC).", "Our DFT code, r²SCAN single point with band energies (28 atoms, 32 k-points, bands at 4 k-points): 13 s on 16 vCPUs (AMD EPYC).", "Our DFT code, r²SCAN DFPT Γ-point phonons, permittivity and Born charges with their ground state (28 atoms, 24 k-points, further k-points of its own for the field's response): 5.5 min on 16 vCPUs (AMD EPYC).", "pydefect, finite-size charge corrections, 36 runs: 2 to 5 s each on 4 vCPUs, summing to 95 s.", "Its runs, timed or not, include those on the perfect crystal, and the semilocal search for the defect's structures."]}}